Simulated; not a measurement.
{"formula": "SrTeO3·H2O", "space_group": "P2_1/c", "property": "orbital make-up of the electronic states", "method": {"name": "r²SCAN+rVV10, with Löwdin's projections of the states", "program": "our DFT code", "known_error": "In our tests on 61 crystals, our DFT code and VASP agreed within 0.05 eV on a centre and 1 point on a share nine times in ten, but another choice of orbitals often changes a share by 10 to 60% of itself, and typically moves a centre by 0.1 eV, or by 0.3 for an early metal's d and 0.7 for a metal's p."}, "notes": ["Our DFT code projects the states on free atoms' orbitals, made orthogonal by Löwdin's method, and our own script averages over energy, so counts and shares are approximate.", "A shell's centre is the mean energy of the middle 80% of its filled states, over all its element's atoms, and its marks are the means around their 10% and 90% points. Its count includes its share of the bonds, so a formally empty shell has one too.", "What a shell has below the lowest energy that is counted, as in the 2s bands of N, O and F, is left out, so its count can be short.", "Energies are from the valence-band top, and states are counted down to −12 eV, or −17 for Te 5s. A shell may have gaps between its marks, so its centre is a mean and needn't be a level. Weight in a distant band can pull a mark far out, and the centre too.", "The shares of the highest filled and the lowest empty state are means over any states that are degenerate with them. Those within 0.3 eV can differ, since a flatter band nearby can outweigh that state.", "The rest of the states lies in shells that aren't named, such as most elements' outer s, or in no orbital, as between the atoms. Most metals' empty p shells aren't projected on, so their neighbours' counts and shares take in part of that weight.", "The empty d shell of Sr is projected on for the shares, and not for the counts.", "The d shell of Sr is wide enough to take in part of the neighbours' states, so its weight in the filled states can be too high.", "These states are calculated without spin–orbit coupling, which would split Te 5p.", "The remaining notes are on the crystal's structure and ground state.", "The gap in r²SCAN+rVV10 is typically 20 to 30% too narrow, by our tests."], "values": {"filled_shells": {"H 1s": {"electrons_per_atom": 0.4, "centre_eV": -6.7, "lower_mark_eV": -7.5, "upper_mark_eV": -4.1}, "Te 5s": {"electrons_per_atom": 1.3, "centre_eV": -7.56, "lower_mark_eV": -9.0, "upper_mark_eV": -0.4}, "Te 5p": {"electrons_per_atom": 2.0, "centre_eV": -3.55, "lower_mark_eV": -5.0, "upper_mark_eV": -0.8}, "O 2p": {"electrons_per_atom": 5.1, "centre_eV": -2.19, "lower_mark_eV": -5.7, "upper_mark_eV": -0.6}}, "shares_within_0.3_eV_of_the_valence_band_top_percent": {"O 2p": 74, "Te 5p": 11, "Te 5s": 9, "Sr 4d": 3, "the rest": 3}, "shares_within_0.3_eV_of_the_conduction_band_bottom_percent": {"Te 5p": 52, "O 2p": 25, "Sr 4d": 5, "H 1s": 1, "Te 5s": 1, "the rest": 17}, "shares_of_the_highest_filled_state_percent": {"O 2p": 75, "Te 5p": 11, "Te 5s": 10, "Sr 4d": 2, "the rest": 3}, "shares_of_the_lowest_empty_state_percent": {"Te 5p": 56, "O 2p": 22, "Sr 4d": 4, "H 1s": 2, "the rest": 16}}, "structure": {"cell": {"a": 7.647, "b": 7.13, "c": 8.286, "beta": 107.27}, "sites": [["Sr", "4e", 0.1028, 0.143, 0.3361], ["H", "4e", 0.3039, 0.053, 0.709], ["H", "4e", 0.4913, 0.0817, 0.6688], ["Te", "4e", 0.2909, 0.6801, 0.5076], ["O", "4e", 0.0669, 0.6924, 0.9493], ["O", "4e", 0.2002, 0.0187, 0.8571], ["O", "4e", 0.2801, 0.5806, 0.7135], ["O", "4e", 0.357, 0.0832, 0.616]], "relaxed_in": "r²SCAN+rVV10", "starting_structure": "a calculated one from the Materials Project"}, "ground_state": {"method": "r²SCAN+rVV10", "program": "our DFT code", "energy_above_hull_meV_per_atom": 0, "magnetic_order": "none"}, "run_times": {"this_property": ["Our DFT code, r²SCAN+rVV10 single point with density of states, 2 runs (32 atoms, 4×4×4 k-mesh, 448-point k-mesh for the density of states): 65 to 79 s each on 16 vCPUs (AMD EPYC).", "Of these, the runs added for the analysis of the shells (methods run: r²SCAN+rVV10) used 21 vCPU-minutes.", "Of these, the runs added for the analysis of the band edges (methods run: r²SCAN+rVV10) used 17 vCPU-minutes.", "A calculation may also rest on runs that weren't added for it."]}}